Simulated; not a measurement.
{"formula": "UTiO5", "space_group": "C2/c", "property": "relaxed structure and formation energy", "method": {"name": "r²SCAN", "program": "dft", "known_error": "On compounds of Pa to Cm in our tests, with or without rVV10, it missed over 50 measured formation enthalpies by 0.07 to 0.08 eV per atom and 147 volumes by 2.2% on average. Its competing phases and elements may have used any of our builds. Put on one zero, their energies agreed within 0.13 meV per atom in nine of ten, but about one magnetic run in fifty ended in another state."}, "notes": ["A learned potential took the relaxation's first steps, and DFT finished it. No distortion of lower symmetry was looked for, except any that an order of spins or orbitals brings, so the crystal may be unstable against one.", "The values with spin–orbit coupling rest on a further run, with no atom moved. All the others leave it out. With Pa to Cm we haven't tested the coupling's effect on the formation energy against measurement, and it can differ much between functionals and between programs.", "The hull is built from a list of measured and predicted phases of these elements, in the same method. Most of those were relaxed by a learned potential and then loosely by DFT, which in a few left the potential's cell as it was.", "In our tests the cohesive energies of 22 transition metals missed by 0.4 eV per atom on average, and a compound carries its elements' errors in proportion.", "In our tests the cohesive energies of Th to Cm missed by up to 1 eV per atom.", "A label such as O1 counts that element's sites, in the structure's order.", "The formation energy is relative to α-U, ω-Ti (lower in r²SCAN than its usual form) and O₂ molecules.", "Our list of phases has no other structure of this formula, so none was compared.", "Uranium has no stable isotope, so this crystal is radioactive.", "Where empty 5f levels set the gap, that in r²SCAN can be far narrower than a hybrid functional's, and we haven't tested it against measurement.", "With spin–orbit coupling a gap in r²SCAN is usually too narrow, so it needn't be nearer the real one than the gap without."], "structure": {"cell": {"a": 8.607, "b": 6.317, "c": 7.375, "beta": 114.97}, "sites": [["U", "4e", 0, 0.4532, 0.25], ["Ti", "4a", 0, 0, 0], ["O", "4e", 0, 0.077, 0.25], ["O", "8f", 0.013, 0.2992, 0.9667], ["O", "8f", 0.2408, 0.4636, 0.3666]], "relaxed_in": "r²SCAN", "before_relaxation": {"source": "a guess, made by putting other elements into another crystal's structure, and relaxing or resizing it with learned potentials", "space_group": "C2/c", "cell": {"a": 8.623, "b": 6.309, "c": 7.368, "beta": 115.1}, "sites": [["U", "4e", 0, 0.4542, 0.25], ["Ti", "4a", 0, 0, 0], ["O", "4e", 0, 0.0803, 0.25], ["O", "8f", 0.0117, 0.3012, 0.9662], ["O", "8f", 0.2423, 0.4662, 0.3677]]}}, "values": {"formation_energy_eV_per_atom": -3.289, "energy_above_hull_meV_per_atom": 0, "cohesive_energy_eV_per_atom": 6.77, "band_gap_eV": 2.13, "gap_is_direct": false, "least_direct_gap_eV": 2.17, "density_g_per_cm3": 6.68, "volume_Å3_per_atom": 12.98, "magnetic_order": "none", "formation_energy_with_spin_orbit_eV_per_atom": -3.318, "band_gap_with_spin_orbit_eV": 1.73, "least_direct_gap_with_spin_orbit_eV": 1.78, "dimensions_of_bonding": 3, "is_polar": false, "nearest_neighbours_Å": {"U–O": 1.88, "Ti–O": 1.91}, "neighbours": {"U": "7 O (2 at 1.88 and 5 at 2.21 to 2.38 Å, the nearest two 176° apart) [distorted UO₇ pentagonal bipyramid]", "Ti": "6 O (2 at 1.91, 2 at 1.92 and 2 at 2.04 Å) [TiO₆ octahedron, angles 84 to 96°]", "O1": "2 Ti at 1.91 Å (150° apart) and 1 U at 2.38 Å", "O2": "1 Ti at 1.92 Å and 2 U at 2.21 and 2.35 Å", "O3": "1 U at 1.88 Å and 1 Ti at 2.04 Å"}, "shortest_distances_of_other_pairs_Å": {"U–Ti": 3.41, "Ti–Ti": 3.69, "U–U": 3.73}, "lowest_mixture_of_other_formulas": [{"formula": "UO3", "space_group": "I4/mmm", "share_of_atoms": 0.571, "formation_energy_eV_per_atom": -3.24, "structure_is_from": "our own calculations"}, {"formula": "TiO2", "space_group": "I4_1/amd", "share_of_atoms": 0.429, "formation_energy_eV_per_atom": -3.326, "structure_is_from": "the Materials Project"}], "energy_above_that_mixture_meV_per_atom": -12}, "notes_on_the_results": {"notes": ["Through its 7 O, U shares edges with 2 U and 2 Ti, and corners with 4 Ti. Through its 6 O, Ti shares edges with 2 U, and corners with 4 U and 2 Ti (Ti–O–Ti 150°).", "The TiO₂ in the mixture lies 14 meV per atom below its usual form, which is in space group P4_2/mnm (COD 9001681).", "The relaxed crystal is itself among the listed phases, one built by analogy with a form of UTaO₅.", "No moments survive from a start with parallel spins.", "The band gap is indirect, from a point near k = (0.89, 0, −0.78) to the zone-boundary point k = (0.5, 0.5, 0). The least direct gap lies at a point near k = (0, 0.65, 0). Here k is in the reciprocal axes of the conventional cell."]}, "run_times": {"relaxation_and_ground_state": ["The learned potential PET-OMat, first guess at the structure, which DFT may not use (14 atoms): 17 s on 4 vCPUs (AMD EPYC).", "r²SCAN single point, 2 runs (14 atoms): 13 s (45 k-points) and 23 s (63 k-points, spin-polarised) on 4 vCPUs (Intel Xeon).", "r²SCAN single point (14 atoms, 245 k-points): 11 s on 16 vCPUs (Intel Xeon).", "r²SCAN relaxation (14 atoms, 63 k-points, 8 steps): 29 s on 16 vCPUs (Intel Xeon).", "r²SCAN single point with band energies (14 atoms, 63 k-points, bands at 122 k-points): 11 s on 16 vCPUs (Intel Xeon).", "r²SCAN single point with band energies, 2 runs (14 atoms, 63 k-points): 16 s (bands at 10 k-points) and 20 s (bands at 63 k-points) on 4 vCPUs (Intel Xeon).", "r²SCAN+SOC single point with band energies, 2 runs (14 atoms, 45 k-points): 11 s (bands at 13 k-points) and 22 s (with a search for the band edges over many further k-points) on 16 vCPUs (Intel Xeon).", "Together these used 28 vCPU-minutes."]}}